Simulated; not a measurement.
{"formula": "TlSe", "space_group": "I4/mcm", "property": "sound speeds, the Debye temperature, and rough estimates of the thermal conductivity", "method": {"name": "Christoffel's equation for sound, starting from the crystal as relaxed in r²SCAN", "program": "dft", "run_in": "r²SCAN", "by_quantity": ["Debye temperature, longitudinal speed of sound, transverse speed of sound: r²SCAN, from the elastic constants"], "in_general": "The elastic constants, from strained cells in the ground state's own method, give the speeds and the Debye temperature. Cahill's model gives the conductivity of a glass, and Slack's formula a rough one for the crystal, with no scattering calculated and the anharmonicity guessed from Poisson's ratio. In our test on 51 measured crystals, with r²SCAN's elastic constants, Slack's was typically off by a factor of 2.6, either way. The ground state's own program gives the stresses. Our own scripts fit the elastic constants to them, and apply the published formulas."}, "structure": {"cell": {"a": 8.147, "c": 7.083}, "sites": [["Tl", "4a", 0, 0, 0.25], ["Tl", "4b", 0, 0.5, 0.25], ["Se", "8h", 0.177, 0.677, 0]], "relaxed_in": "r²SCAN", "starting_structure": "a measured one from the Crystallography Open Database"}, "values": {"longitudinal_sound_speed_of_a_polycrystal_in_km/s": 2.34, "shear_sound_speed_of_a_polycrystal_in_km/s": 1.26, "Debye_mean_of_the_sound_speeds_in_km/s": 1.39, "highest_sound_speed_in_any_direction_in_km/s": 2.95, "lowest_sound_speed_in_any_direction_in_km/s": 1.14, "acoustic_impedance_of_a_polycrystal_in_MRayl": 18.7, "Debye_temperature_from_the_elastic_constants_in_K": 134, "least_lattice_thermal_conductivity_at_300_K_by_Cahill's_model_in_W/(m_K)": 0.28, "lattice_thermal_conductivity_at_300_K_by_Slack's_formula_in_W/(m_K)": 0.9}, "notes_on_the_results": {"notes": ["Sound, from the elastic constants by the DFT code's r²SCAN: in a polycrystal 2.34 km/s lengthwise and 1.26 in shear, from a bulk modulus of 26.7 GPa, a shear modulus of 12.8 GPa and a density of 8.01 g/cm³. Its acoustic impedance is 18.7 MRayl.", "The three waves' speeds in km/s are 2.25, 1.19 and 1.14 along a; 2.95, 1.14 and 1.14 along c. Over all directions they range from 1.14 to 2.95.", "Debye temperature: 134 K, from a mean speed of 1.39 km/s, which is over the single crystal's directions and weights the slowest waves most.", "Cahill's model gives 0.28 W/(m K) at 300 K for the conductivity that its lattice would have as a glass, which is roughly the least that it could have.", "Slack's formula gives 0.92 W/(m K) at 300 K, for 8 atoms in the primitive cell and a Grüneisen parameter of 1.73, which is only guessed from Poisson's ratio, 0.29. No scattering of phonons was calculated."]}, "run_times": {"this_calculation": ["r²SCAN relaxation in a fixed cell for the elastic constants, 4 runs (8 atoms, 10×10×10 k-mesh): from 50 s to 1.9 min (both of those: 4 steps) on 16 vCPUs (AMD EPYC), summing to 5.7 min."]}}